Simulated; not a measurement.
{"formula": "In2W3O12", "space_group": "Pbcn", "property": "surface energy and band edges", "of": {"face": "(0 1 0)", "termination": "4 O, with W at 1.02 Å and 2 W at 1.77 Å beneath it as cut"}, "method": {"name": "r²SCAN on a slab, with HSE06 for the band edges that are marked so", "program": "dft", "known_error": "In our tests on ten faces, ionisation energies were on average 0.4 eV off in HSE06 and 0.8 in r²SCAN, and up to 1.1 and 1.7 too low (MgO), and seven faces' affinities 0.3 and 0.4 eV off on average, and up to 0.9 and 1.2; the surface energy is untested."}, "notes": ["The band edges are the crystal's own, and leave out the face's states in the gap.", "The cut isn't flat, but goes round some atoms.", "The cut breaks 6.1 In–O (2.12 to 2.14 Å) bonds per nm², for the two new faces together.", "The slab is bare and stoichiometric. A learned potential (PET-OMat) chose its cut and starting positions, from which r²SCAN relaxed it, with its middle held. A reconstruction may have been missed.", "The values leave out spin–orbit coupling.", "The remaining notes are on the crystal's structure and ground state.", "In a wide-gap oxide of Ti, V, Nb, Ta, Mo or W, the gap in r²SCAN is typically 0 to 15% below the measured edge of absorption, by our tests."], "caution": "Some of these results are doubtful; see the notes after them.", "structure": {"cell": {"a": 13.412, "b": 9.7, "c": 9.796}, "sites": [["In", "8d", 0.1191, 0.2508, 0.0362], ["W", "4c", 0, 0.5243, 0.25], ["W", "8d", 0.1453, 0.1012, 0.3791], ["O", "8d", 0.0282, 0.175, 0.4184], ["O", "8d", 0.0574, 0.3718, 0.876], ["O", "8d", 0.0924, 0.4181, 0.1742], ["O", "8d", 0.1402, 0.0798, 0.9039], ["O", "8d", 0.1736, 0.1334, 0.2049], ["O", "8d", 0.2372, 0.1749, 0.4866]], "relaxed_in": "r²SCAN", "starting_structure": "a calculated one from the Materials Project", "slab": {"atoms": 204, "thickness_A": 29.1, "surface_cell": {"a": 9.8, "b": 13.41, "gamma": 90.0}}}, "values": {"surface_energy_J_per_m2": 0.67, "ionisation_energy_eV": 10.34, "electron_affinity_eV": 5.26, "ionisation_energy_hse06_eV": 11.17, "electron_affinity_hse06_eV": 5.02, "gap_at_face_eV": 2.51, "filled_surface_states_above_valence_top_eV": 2.56, "tensile_surface_stress_averaged_over_directions_N_per_m": 0.3, "outer_atoms_move_out_from_slab_middle_A": {"O": {"least": -0.11, "greatest": 0.04}}}, "ground_state": {"method": "r²SCAN", "program": "dft", "energy_above_hull_meV_per_atom": 9, "magnetic_order": "none"}, "notes_on_the_results": {"notes": ["The surface stress isn't converged with thickness: a thinner slab gives 0.0 N/m."]}, "run_times": {"this_property": ["The learned potential PET-OMat, first guess at the structure, which DFT may not use (68 atoms): 24 s on 4 vCPUs (AMD EPYC).", "The learned potential PET-OMat, screening and relaxations of candidate slabs, 6 runs: from 8 s (at most 128 atoms) to 13 min (at most 200 atoms, 8 faces) on 16 vCPUs, summing to 31 min.", "r²SCAN relaxation in a fixed cell, 7 runs (4 k-points, cell with vacuum): from 36 s (68 atoms, 7 steps) to 6.9 min (204 atoms, 10 steps) on 16 vCPUs (AMD EPYC), summing to 24 min.", "r²SCAN single point, 12 runs: from 15 s (68 atoms, 18 k-points) to 2.9 min (204 atoms, 4 k-points, cell with vacuum) on 16 vCPUs (AMD EPYC), summing to 13 min.", "r²SCAN single point with band energies, 4 runs: from 11 s (68 atoms, 8 k-points, bands at 1 k-point) to 11 min (204 atoms, 4 k-points, bands at 12 k-points, cell with vacuum) on 16 vCPUs (AMD EPYC), summing to 19 min.", "r²SCAN single point with band energies (68 atoms, 4 k-points, bands at 1 k-point): 30 s on 4 vCPUs (AMD EPYC).", "HSE06 single point with band energies (68 atoms, 4 k-points, bands at 1 k-point): 50 s on 32 vCPUs (AMD EPYC).", "HSE06 single point, 2 runs (cell with vacuum): 1.9 min (68 atoms, 4 k-points) and 3.2 min (136 atoms, 2 k-points) on 16 vCPUs (AMD EPYC).", "Together these used 25 vCPU-hours.", "These runs were for 4 cuts of its faces together."]}}